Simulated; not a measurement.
{"formula": "Mg3CdTe4", "space_group": "P-43m", "property": "point defect", "of": {"defect": "Nd on Cd's site"}, "method": {"name": "r²SCAN+rVV10 supercell at one k-point, searched from several starting structures in PBEsol, corrected for its size, and set against HSE06's band edges, with the energies of the states that are stable or nearly so from a larger supercell of 96 atoms, with the 4f electrons of Nd held in the core, as many as Nd³⁺ has", "program": "VASP 6.6.1, with our DFT code for the band edges and the permittivity, and pydefect 0.10.1 for the correction", "known_error": "This sort of defect wasn't checked systematically, but donors' levels deeper than 0.1 eV were 0.4 eV from measured ones on average, and anion vacancies' 0.6 eV; any level at which the 4f shell of Nd gains or loses an electron is missing, and so is any charge that needs one; formation energies were 0.5 eV off for Schottky and Frenkel pairs, nearly all in halides, and a like calculation of neutral oxygen vacancies was 0.8 eV off; those tests had no larger supercell."}, "notes": ["Charges from +1 to −3 were calculated, in a supercell of 48 atoms whose images lie 11.2 Å apart. There, at one mean-value k-point, away from Γ, VASP relaxed 17 defect structures with PBEsol, and then, with r²SCAN+rVV10, the best at each charge that the defect held. A relaxation stops, often at its first step in the second functional, once it is predicted to gain under 4 meV more in the first or 8 meV in the second, and that gain is counted. One that runs out of steps may have up to 50 meV left. The size correction (after Kumagai and Oba) uses a static permittivity of 7.9.", "The 4f electrons of Nd are held in the core, so any band edge, level or trapping that they would bring is left out.", "The remaining notes are on the crystal's structure and ground state.", "The gap in r²SCAN+rVV10 is typically 20 to 30% too narrow, by our tests.", "With spin–orbit coupling a gap in r²SCAN+rVV10 is usually too narrow, so it needn't be nearer the real one than the gap without."], "caution": "Some of these results are doubtful; see the notes after them.", "values": {"host_band_gap_eV": 2.75, "stable_charges": [1, 0], "further_charges_may_be_stable": true, "transition_levels": [{"charges": "+1/0", "above_valence_band_eV": 2.5, "below_conduction_band_eV": 0.26, "kind": "electron localised at the defect"}], "formation_energy_with_fermi_level_at_valence_band_top_eV": {"+1": -0.13, "0": 2.37, "-1": 5.56}, "formation_energy_with_fermi_level_in_mid_gap_eV": 1.25, "growth_for_these_energies": {"favours_the_defect": "most", "chemical_potentials_from_elements_at_0_K_eV": {"Nd": -2.81, "Cd": 0.0}, "in_equilibrium_with": ["elemental Cd", "solid MgTe from the Materials Project", "solid Nd₂Te₃ from the Materials Project"]}, "unpaired_electrons_outside_4f_shells": {"+1": 0, "0": 1}, "capture_of_a_carrier": {"charge_before": 0, "captures": "hole", "zero_phonon_line_eV": 2.49, "relaxation_energy_eV": 0.2, "mean_phonon_energy_meV": 28, "huang_rhys_factor": 7.2, "classical_barrier_to_nonradiative_capture_eV": 6.53, "emission_peak_if_radiative_eV": 2.29, "emission_width_at_300_K_eV": 0.25}}, "structure": {"cell": {"a": 6.458}, "sites": [["Mg", "3c", 0, 0.5, 0.5], ["Cd", "1a", 0, 0, 0], ["Te", "4e", 0.253, 0.253, 0.253]], "relaxed_in": "r²SCAN+rVV10", "starting_structure": "an ordered model of a disordered alloy, made by putting other elements into a structure from the Materials Project or the Crystallography Open Database and relaxing it with the learned potential PET-OMat"}, "ground_state": {"method": "r²SCAN+rVV10", "program": "our DFT code", "energy_above_hull_meV_per_atom": 2, "magnetic_order": "none"}, "notes_on_the_results": {"notes": ["Aligned by the mean electrostatic potential, HSE06's valence-band top lies 0.26 eV below r²SCAN+rVV10's, and its conduction-band bottom 0.10 eV above r²SCAN+rVV10's, whose gap is 2.40 eV with the supercell's settings. These values leave out spin–orbit coupling, which narrows the ground state's gap by 0.26 eV. Unless it is said below, a deep level stays put while those edges move, so its depth changes by that edge's shift.", "With r²SCAN+rVV10, VASP also relaxed the states that are stable or nearly so in a larger supercell, of 96 atoms whose images lie 15.8 Å apart, and corrected them likewise. That changed their energies by −0.03 eV at +1, −0.04 eV at 0 and 0.00 eV at 0 with the electron trapped. The results include those changes, while the structures, the relaxation that follows a capture and any other state's energy are the first cell's. Counting from the valence-band top, the first cell alone gave (+1/0) at 2.46 eV.", "At the level (+1/0) the electron is localised on a single Nd (one with 4 Te neighbours). Its energy is taken from the orbital that it fills, in the distorted cell with that orbital empty, since r²SCAN would spread it out, and moves with the conduction-band bottom from r²SCAN to HSE06. It isn't known whether the defect can turn negative, since no starting structure put a second electron into the first one's distortion.", "At a charge of +1, it has 4 Te at 3.02 Å, where Cd had 4 Te at 2.83 Å. At a charge of 0 the defect has the localised electron. 84% of its orbital is on one Nd. The Nd's 4 bonds to Te, of 3.02 Å, lengthen by between 0.04 and 0.08 Å.", "At a charge of −1 it or the atoms near it can rearrange, but the best such structure that was found misses being stable by 0.44 eV where it comes nearest: it has 4 Te at 3.02 to 3.23 Å and 2 Mg at 3.59 Å, where Cd had 4 Te at 2.83 Å, and lies 0.4 Å off the site, and 3 Mg atoms have moved 0.6 to 0.8 Å towards the defect's site.", "These energies put the crystal 2 meV per atom above its competing phases of other formulas, which is within the functional's error, so it is taken as level with them, which narrows the chemical potentials' range or fixes them.", "At a charge of 0 the defect can capture a hole from the valence-band top, which frees 2.49 eV. The atoms then move, by 2.2 amu^½ Å in mass-weighted distance, and give 0.20 eV to phonons, so the emission peaks at 2.29 eV. Of that relaxation, 0.09 eV is the correction for the cell's size, mostly for the ions' polarisation beyond it. The motion and its forces are only those within the cell. By the forces that set off that motion, the phonons' mean energy is 28 meV, and so the Huang–Rhys factor is 7.2. That makes the band 0.18 eV wide at half its height in the cold, and 0.25 eV at 300 K. The two states' parabolas cross 6.5 eV up, which is the classical barrier to capture without light. Any error in HSE06's gap passes into these energies. Stiff modes rule the phonons' mean energy, so the Huang–Rhys factor is a lower bound. This isn't the light of a transition within Nd's own d or f shells, which wasn't calculated. In our tests in GaN, this method's emission peaks were 0.15 to 0.9 eV too low.", "With the Fermi level at the valence-band top, the formation energy is 9.04 eV at a charge of −2 and 12.49 eV at −3. By these runs those charges are never stable, and in a larger cell the defect may not keep them.", "With the Fermi level less than 0.13 eV above the valence-band top its energy is below zero, so it would form until it had pushed the Fermi level back.", "Only the nearest neighbours are listed, so longer bonds may be left out. HSE06 often makes so wide a gap too narrow, by a few tenths of an eV or, in the widest, by over 2 eV, so levels may lie further from one edge or both than is given, and one just inside the true gap may be missed. The edges' error also passes into the formation energies of charged states, and of those with a shallow or localised carrier."]}, "run_times": {"this_property": ["Our DFT code, r²SCAN single point, 2 runs (8 atoms): 12 s (32 k-points) and 12 s (128 k-points) on 4 vCPUs (Intel Xeon).", "Our DFT code, r²SCAN single point with band energies, 3 runs (8 atoms): from 7 s (5×5×5 k-mesh, bands at 4 k-points) to 13 s (32 k-points, bands at 19 k-points) on 4 vCPUs (Intel Xeon), summing to 28 s.", "Our DFT code, HSE06 single point (8 atoms, 32 k-points): 16 s on 16 vCPUs (AMD EPYC).", "Our DFT code, r²SCAN DFPT Γ-point phonons, permittivity and Born charges with their ground state (8 atoms, 54 k-points, further k-points of its own for the field's response): 99 s on 4 vCPUs (Intel Xeon 6975P-C).", "pydefect, finite-size charge corrections, 26 runs: 2 to 4 s each on 4 vCPUs, summing to 69 s.", "Its runs, timed or not, include those on the perfect crystal, and any on an element, but not those behind its hull of competing phases."]}}